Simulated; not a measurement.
{"formula": "HfNiRhCu", "space_group": "Pmmm", "property": "relaxed structure and formation energy", "method": {"name": "r²SCAN", "program": "dft", "known_error": "On alloys and other crystals with few anions or none in our tests, it missed measured formation enthalpies by 0.05 eV per atom and volumes by 1.5% on average. Its competing phases and elements may have used any of our builds. Put on one zero, their energies agreed within 0.13 meV per atom in nine of ten, but about one magnetic run in fifty ended in another state."}, "notes": ["A learned potential took the relaxation's first steps, and DFT finished it. No distortion of lower symmetry was looked for, except any that an order of spins or orbitals brings, so the crystal may be unstable against one.", "The values with spin–orbit coupling rest on a further run, with no atom moved. All the others leave it out.", "The hull is built from a list of measured and predicted phases of these elements, in the same method. Most of those were relaxed by a learned potential and then loosely by DFT, which in a few left the potential's cell as it was.", "In our tests the cohesive energies of 22 transition metals missed by 0.4 eV per atom on average, and a compound carries its elements' errors in proportion.", "The states at the Fermi level are averaged over about 0.1 eV.", "The formation energy is relative to hcp Hf, ferromagnetic fcc Ni, fcc Rh and fcc Cu.", "Our list of phases has no other structure of this formula, so none was compared."], "values": {"formation_energy_eV_per_atom": -0.557, "energy_above_hull_meV_per_atom": 8, "cohesive_energy_eV_per_atom": 5.64, "band_gap_eV": 0.0, "states_at_fermi_level_per_eV_per_atom": 0.23, "unenhanced_sommerfeld_coefficient_mJ_per_K2_per_mol_of_atoms": 0.55, "density_g_per_cm3": 12.14, "volume_Å3_per_atom": 13.81, "magnetic_order": "none", "formation_energy_with_spin_orbit_eV_per_atom": -0.561, "band_gap_with_spin_orbit_eV": 0.0, "states_at_fermi_level_with_spin_orbit_per_eV_per_atom": 0.23, "dimensions_of_bonding": 3, "is_polar": false, "nearest_neighbours_Å": {"Hf–Rh": 2.65, "Ni–Cu": 2.65}, "neighbours": {"Hf": "4 Rh at 2.65 Å, 4 Ni at 2.67 Å and 4 Cu at 2.77 Å [cuboctahedron]", "Ni": "4 Cu at 2.65 Å, 4 Hf at 2.67 Å and 4 Rh at 2.77 Å [cuboctahedron]", "Rh": "4 Hf at 2.65 Å, 4 Cu at 2.67 Å and 4 Ni at 2.77 Å [cuboctahedron]", "Cu": "4 Ni at 2.65 Å, 4 Rh at 2.67 Å and 4 Hf at 2.77 Å [cuboctahedron]"}, "shortest_distances_of_other_pairs_Å": {"Hf–Hf": 3.6, "Ni–Ni": 3.6, "Rh–Rh": 3.6, "Cu–Cu": 3.6}, "lowest_mixture_of_other_formulas": [{"formula": "HfNi3", "space_group": "P6_3/mmc", "share_of_atoms": 0.333, "formation_energy_eV_per_atom": -0.501}, {"formula": "Hf3Rh4Cu", "space_group": "Pmmm", "share_of_atoms": 0.222, "formation_energy_eV_per_atom": -0.845, "structure_is_by_analogy": true}, {"formula": "Hf3Rh5", "space_group": "Pbam", "share_of_atoms": 0.222, "formation_energy_eV_per_atom": -0.945, "structure_is_from": "the Materials Project"}, {"formula": "Cu", "share_of_atoms": 0.222}], "energy_above_that_mixture_meV_per_atom": 8}, "structure": {"cell": {"a": 3.6, "b": 3.882, "c": 3.951}, "sites": [["Hf", "1a", 0, 0, 0], ["Ni", "1d", 0.5, 0, 0.5], ["Rh", "1f", 0.5, 0.5, 0], ["Cu", "1g", 0, 0.5, 0.5]], "relaxed_in": "r²SCAN", "before_relaxation": {"source": "a calculated one from the Alexandria database", "space_group": "Pmmm", "cell": {"a": 3.626, "b": 3.916, "c": 3.998}, "sites": [["Hf", "1a", 0, 0, 0], ["Ni", "1d", 0.5, 0, 0.5], ["Rh", "1f", 0.5, 0.5, 0], ["Cu", "1g", 0, 0.5, 0.5]]}}, "notes_on_the_results": {"notes": ["The relaxed crystal is itself among the listed phases, one from Alexandria.", "No lower state came from starting with parallel spins.", "Its electrons could fill whole bands, but these overlap the next by at least 1.78 eV."]}, "run_times": {"relaxation_and_ground_state": ["The learned potential PET-OMat, first guess at the structure, which DFT may not use (4 atoms): 11 s on 4 vCPUs (AMD EPYC).", "r²SCAN single point, 4 runs (4 atoms): from 7 s (160 k-points, spin-polarised) to 12 s (588 k-points, spin-polarised, light settings) on 4 vCPUs (AMD EPYC), summing to 38 s.", "r²SCAN relaxation (4 atoms, 672 k-points, 5 steps): 16 s on 4 vCPUs (AMD EPYC).", "r²SCAN relaxation (4 atoms, 3,744 k-points, 5 steps): 20 s on 16 vCPUs (AMD EPYC).", "r²SCAN single point with band energies (4 atoms, 784 k-points, bands at 601 k-points): 18 s on 4 vCPUs (AMD EPYC).", "r²SCAN single point with density of states (4 atoms, 2,662 k-points): 27 s on 4 vCPUs (AMD EPYC).", "r²SCAN+SOC single point with density of states (4 atoms, 2,662 k-points): 25 s on 16 vCPUs (AMD EPYC).", "Together these used 19 vCPU-minutes."]}}